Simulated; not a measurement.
{"material": "amorphous B₅₇Si₂₃Al₂₀ oxide", "family": "silicate glasses and oxynitrides", "design": {"base": "B", "second": "Si", "second_percent": 23, "third": "Al", "third_percent": 20, "fourth": null, "fourth_percent": 0, "nitrogen": 0}, "nominal_atomic_percent": {"Al": 7.65, "B": 21.8, "O": 61.76, "Si": 8.8}, "method": "One cell of this glass, which learned potentials quenched from the melt and DFT then relaxed. One cell's values scatter about the glass's. Springs kept the hot anions from pairing. So fast a quench leaves more disorder than a real glass has, and the composition may really crystallise or unmix. VASP then calculated the cells in r²SCAN+rVV10 at one k-point, without spin. A cell counts as relaxed if no force is over 0.15 eV/Å. A learned potential proposes how the ions follow a strain or a field, and directions in which it slides are pinned. That can leave one cell's modulus a fifth too high. The moduli are Voigt's averages, an upper bound. Neighbours are counted within 1.32 times the cation's usual distance to its three nearest anions, and their means are over the cations. The mean bond length averages each kind of bond's median. The formation energy is from the elements' crystals and molecules, whose runs had their own cutoff and k-meshes, with no correction. The electrons' responses are plain r²SCAN's. The spectrum is of independent electrons on a finer mesh, with the empty bands raised by HSE06's shift. Tauc's line is fitted where α is 30,000 to 200,000 per cm, and no gap is given where it ends well below the cells' lowest transitions. The index is at 633 nm, from ε∞ in a finite field, with that spectrum's dispersion.", "check_against_measurements": {"summary": "Against measurements on dense films and bulk glasses of oxides and oxynitrides, this method's mean error, and its root-mean-square error in a change, were: density 1% low and 5% (45 cases); Young's modulus 18% low and 21% (29 cases); index 1% high and 3% (34 cases); dielectric constant κ 3% low and 37% (76 cases); Tauc gap 13% low and 23% (31 cases, and 1 with no value). Over amorphous materials of all sorts, they were 1% high and 2% for 50 bond lengths, and 1% high and 13% for 53 coordination numbers. No formation energy or thermal conductivity was compared.", "properties": {"density": {"bar": "met", "least_change_taken_as_resolved": "12%"}, "Young's modulus": {"bar": "missed, with an error in a change of 21% (23% among films), against a bar of 11% and 64% for predicting no change", "least_change_taken_as_resolved": "26%"}, "refractive index": {"bar": "missed, with an error in a change of 4.1% among films, against a bar of 3.5% and 19% for predicting no change", "least_change_taken_as_resolved": "7%"}, "dielectric constant κ": {"bar": "missed, with an error in a change of 37% (45% among films), against a bar of 15% and 90% for predicting no change", "least_change_taken_as_resolved": "57%"}, "Tauc gap": {"bar": "missed, with an error in a change of 23%, against a bar of 9% and 39% for predicting no change", "least_change_taken_as_resolved": "26%"}, "mean bond length": {"bar": "missed, with an error in a change of 2.7% among films, against a bar of 2% and 22% for predicting no change", "least_change_taken_as_resolved": "4%"}, "mean coordination number": {"bar": "missed, with an error in a change of 13% (15% among films), against a bar of 10% and 69% for predicting no change", "least_change_taken_as_resolved": "17%"}}}, "atoms_in_the_cell": {"Al": 8, "B": 22, "O": 63, "Si": 9}, "density_g_per_cm3": 1.993, "youngs_modulus_gpa": 37.033, "mean_coordination": 3.538, "mean_bond_length_angstrom": 1.544, "formation_energy_ev_per_atom": -2.744, "bulk_modulus_gpa": 27.407, "shear_modulus_gpa": 14.525, "failures": [], "structure_from_the_learned_potential": {"cubic_cell_side_angstrom": 11.253, "positions_angstrom": {"Al": [[9.986, 10.075, 9.86], [3.877, 0.942, 11.093], [5.925, 4.564, 9.876], [7.343, 8.217, 10.61], [8.446, 5.384, 10.878], [8.147, 7.78, 1.884], [10.073, 4.824, 2.313], [5.922, 11.092, 8.576]], "B": [[5.962, 8.797, 8.927], [1.086, 4.876, 6.273], [9.312, 10.369, 1.556], [0.508, 8.854, 5.709], [10.048, 2.652, 4.393], [10.573, 0.494, 3.238], [4.383, 9.418, 6.745], [3.292, 5.204, 10.359], [8.485, 0.879, 8.148], [5.569, 0.083, 2.194], [6.338, 2.308, 3.121], [4.449, 2.605, 4.623], [5.625, 9.064, 1.615], [7.937, 6.374, 3.65], [8.575, 0.662, 10.828], [9.401, 2.767, 6.888], [4.82, 2.317, 9.575], [9.937, 7.329, 9.599], [6.759, 5.62, 5.632], [3.75, 0.223, 5.318], [0.705, 9.911, 7.981], [2.923, 5.117, 7.891]], "O": [[2.555, 4.691, 2.699], [5.559, 3.064, 3.944], [10.812, 7.877, 5.945], [9.38, 1.468, 7.33], [5.593, 3.153, 8.888], [0.102, 5.508, 6.946], [1.082, 4.704, 4.916], [4.81, 0.879, 9.396], [4.546, 8.32, 1.285], [0.561, 11.233, 3.046], [10.311, 1.307, 4.297], [6.82, 8.898, 0.947], [3.395, 3.414, 4.788], [2.244, 7.156, 1.941], [8.08, 1.78, 0.097], [7.194, 7.44, 3.317], [9.843, 6.12, 10.125], [6.591, 9.817, 9.658], [3.985, 8.306, 6.14], [9.582, 0.197, 2.336], [9.747, 3.162, 5.65], [10.682, 10.225, 8.268], [8.918, 0.461, 9.482], [9.15, 4.159, 0.849], [0.081, 10.107, 10.937], [7.84, 6.828, 0.386], [0.926, 9.058, 4.429], [6.258, 7.579, 9.286], [5.594, 10.028, 2.593], [7.321, 2.951, 2.413], [4.46, 1.364, 5.18], [10.846, 7.561, 8.582], [5.196, 9.46, 7.932], [7.729, 5.512, 4.686], [8.949, 6.392, 7.271], [9.024, 6.191, 2.781], [3.254, 6.117, 4.846], [2.683, 4.847, 9.169], [4.995, 0.456, 1.033], [4.601, 5.493, 10.416], [6.889, 4.142, 0.063], [2.414, 8.839, 11.161], [6.18, 0.97, 3.031], [1.093, 9.575, 6.695], [3.867, 6.034, 7.461], [9.053, 3.717, 7.822], [10.096, 3.457, 3.335], [7.238, 0.581, 7.784], [2.434, 5.255, 0.151], [2.707, 11.129, 4.554], [6.889, 4.868, 6.771], [0.261, 5.441, 1.667], [2.566, 9.676, 2.433], [9.312, 9.088, 1.877], [7.526, 5.212, 9.258], [9.096, 8.46, 9.936], [2.19, 4.442, 6.946], [1.747, 9.96, 8.883], [4.065, 2.625, 10.657], [2.376, 0.196, 10.992], [8.89, 10.736, 0.208], [5.719, 6.48, 5.532], [4.218, 10.698, 6.37]], "Si": [[1.688, 10.255, 3.642], [8.157, 5.054, 7.751], [10.51, 6.853, 7.157], [4.202, 6.685, 6.011], [1.833, 5.632, 1.577], [2.927, 8.49, 1.398], [2.599, 4.729, 4.289], [7.83, 3.162, 0.921], [1.629, 10.116, 10.514]]}}, "structure_relaxed_by_dft": {"cubic_cell_side_angstrom": 11.261, "positions_angstrom": {"Al": [[9.984, 10.085, 9.861], [3.888, 0.928, 11.113], [5.94, 4.574, 9.892], [7.356, 8.225, 10.613], [8.459, 5.385, 10.883], [8.157, 7.778, 1.876], [10.088, 4.836, 2.317], [5.928, 11.1, 8.591]], "B": [[5.97, 8.798, 8.927], [1.081, 4.876, 6.271], [9.319, 10.369, 1.559], [0.499, 8.851, 5.701], [10.07, 2.67, 4.406], [10.577, 0.498, 3.244], [4.379, 9.433, 6.754], [3.302, 5.214, 10.37], [8.498, 0.878, 8.154], [5.583, 0.074, 2.208], [6.35, 2.309, 3.119], [4.444, 2.608, 4.612], [5.632, 9.065, 1.619], [7.936, 6.383, 3.648], [8.594, 0.669, 10.84], [9.419, 2.771, 6.9], [4.83, 2.322, 9.614], [9.947, 7.336, 9.6], [6.755, 5.627, 5.635], [3.736, 0.227, 5.327], [0.697, 9.908, 7.982], [2.927, 5.118, 7.896]], "O": [[2.565, 4.696, 2.696], [5.549, 3.068, 3.922], [10.811, 7.873, 5.935], [9.392, 1.47, 7.337], [5.604, 3.156, 8.919], [0.095, 5.511, 6.941], [1.078, 4.7, 4.911], [4.833, 0.872, 9.437], [4.543, 8.336, 1.282], [0.557, 11.243, 3.051], [10.318, 1.322, 4.298], [6.823, 8.892, 0.941], [3.393, 3.423, 4.792], [2.252, 7.166, 1.961], [8.106, 1.792, 0.094], [7.202, 7.461, 3.318], [9.852, 6.129, 10.136], [6.601, 9.819, 9.666], [3.986, 8.317, 6.152], [9.581, 0.186, 2.35], [9.786, 3.179, 5.669], [10.682, 10.23, 8.272], [8.933, 0.462, 9.492], [9.166, 4.172, 0.854], [0.075, 10.116, 10.933], [7.847, 6.828, 0.378], [0.919, 9.065, 4.42], [6.273, 7.579, 9.284], [5.615, 10.026, 2.603], [7.336, 2.952, 2.411], [4.448, 1.366, 5.17], [10.849, 7.565, 8.574], [5.211, 9.471, 7.931], [7.727, 5.518, 4.685], [8.948, 6.388, 7.276], [9.021, 6.195, 2.768], [3.244, 6.124, 4.855], [2.697, 4.837, 9.177], [4.997, 0.449, 1.051], [4.617, 5.501, 10.427], [6.907, 4.14, 0.06], [2.398, 8.835, 11.174], [6.202, 0.969, 3.033], [1.083, 9.564, 6.697], [3.863, 6.046, 7.462], [9.04, 3.714, 7.834], [10.108, 3.476, 3.344], [7.244, 0.585, 7.808], [2.439, 5.284, 0.15], [2.698, 11.134, 4.557], [6.883, 4.874, 6.776], [0.268, 5.451, 1.675], [2.569, 9.694, 2.428], [9.323, 9.085, 1.871], [7.531, 5.221, 9.268], [9.099, 8.471, 9.937], [2.186, 4.455, 6.949], [1.742, 9.943, 8.888], [4.067, 2.622, 10.694], [2.385, 0.185, 10.983], [8.901, 10.747, 0.212], [5.714, 6.487, 5.534], [4.2, 10.715, 6.387]], "Si": [[1.686, 10.262, 3.638], [8.15, 5.055, 7.757], [10.509, 6.851, 7.149], [4.199, 6.698, 6.013], [1.841, 5.646, 1.58], [2.926, 8.497, 1.401], [2.598, 4.735, 4.289], [7.852, 3.169, 0.924], [1.627, 10.115, 10.518]]}}, "run_times": ["melt and quench on the learned potential PET-MAD-S 1.6 (with VASP's single points, to correct its pressure), 6 runs (102 atoms): 5,648 to 7,483 s each on 4 vCPUs (AMD EPYC).", "r²SCAN+rVV10 relaxation in VASP, 6 runs (102 atoms): 296 to 433 s each on 16 vCPUs (AMD EPYC, Intel Xeon).", "r²SCAN response to a field in VASP, 4 runs (102 atoms): 824 to 3,553 s each on 16 vCPUs (AMD EPYC, Intel Xeon).", "r²SCAN+rVV10 force constants in VASP, 4 runs (102 atoms): 397 to 867 s each on 16 vCPUs (AMD EPYC).", "r²SCAN+rVV10 elastic constants in VASP, 6 runs (102 atoms): 820 to 1,122 s each on 16 vCPUs (AMD EPYC, Intel Xeon).", "HSE06 levels in VASP, 4 runs (102 atoms): 105 to 162 s each on 16 vCPUs (AMD EPYC).", "r²SCAN optical spectrum in VASP, 4 runs (102 atoms): 486 to 555 s each on 16 vCPUs (AMD EPYC).", "r²SCAN response to a field in VASP (again, by damped steps, as the Born charges had missed their sum rule), 2 runs (102 atoms): 1,137 to 1,705 s each on 16 vCPUs (AMD EPYC)."]}